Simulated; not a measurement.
{"formula": "In4.5Ga2.5Te10", "space_group": "R32", "property": "random alloy", "of": {"alloy": "(In1-xGax)7Te10", "x": 0.357}, "method": {"name": "r²SCAN+rVV10 on a special quasirandom cell of 68 atoms, at 0 K and without the entropy of mixing; the gap is HSE06's without spin–orbit coupling, self-consistent on one k-point, plus what a dense mesh adds in the end members, and with degenerate band edges averaged", "program": "The DFT code, and icet 4.0 for the arrangement", "known_error": "In our tests on 150 semiconductors to which it gave 1 to 4 eV, HSE06 missed the measured gap by 0.3 eV on average, and was up to about 1 eV too narrow in ionic ones; in 15 alloys, mostly of tetrahedral semiconductors, its bowing was 0.2 eV off on average."}, "notes": ["A point with no name holds a band edge of an end member, and in the alloy may lie on a valley's slope.", "The gap with spin–orbit coupling is HSE06's, less the 0.08 eV that the coupling takes from the end members' gaps in r²SCAN+rVV10, in proportion.", "In so small a cell the nearest of the shared sites are filled in an ordered way, and not at random.", "The distances are means over each shared site's 4 nearest atoms.", "Ga is spread evenly over 3 kinds of site, though real atoms may prefer one.", "The formation energy is relative to fcc In, α-Ga and trigonal Te.", "Coordinates of k are in the reciprocal axes of the conventional cell."], "caution": "Some of these results are doubtful; see the notes after them.", "structure": {"cell": {"a": 14.805, "c": 18.59}, "sites": [[{"In": 0.643, "Ga": 0.357}, "6c", 0, 0, 0.0708], [{"In": 0.643, "Ga": 0.357}, "18f", -0.0025, 0.58, 0.2513], [{"In": 0.643, "Ga": 0.357}, "18f", 0.0814, 0.8873, 0.2695], ["Te", "6c", 0, 0, 0.3347], ["Te", "9d", 0.4063, 0, 0], ["Te", "9e", 0.8332, 0, 0.5], ["Te", "18f", 0.0302, 0.5643, 0.3974], ["Te", "18f", 0.0472, 0.1904, 0.1284]], "relaxed_in": "r²SCAN+rVV10", "starting_structure": "one between the relaxed In7Te10 and Ga7Te10, both begun in the structure of In7Te10, which is a measured one from the Crystallography Open Database"}, "values": {"band_gap_eV": 1.75, "band_gap_with_spin_orbit_eV": 1.67, "gap_type": null, "valence_top_at": "near k = (0.33, 0, 0)", "conduction_bottom_at": "zone-boundary point k = (0.5, 0, 0.5)", "least_direct_gap_eV": 1.77, "gaps_to_the_conduction_edge_at_other_points_eV": {"near k = (0, 0.6, 0.48)": 1.77, "Γ": 1.83}, "bowing_at_this_x_eV": 0.0, "end_members_gaps_in_this_structure_eV": {"In7Te10": 1.72, "Ga7Te10": 1.59}, "mixing_energy_meV_per_atom": 3.4, "interaction_parameter_eV_per_shared_site": 0.036, "formation_energy_eV_per_atom": -0.408, "density_g_per_cm3": 5.55, "volume_Å3_per_atom": 34.59, "volume_above_vegards_law_percent": 0.2, "mean_nearest_neighbour_distances_Å": {"In–Ga": 2.63, "In–Te": 2.82, "Ga–Te": 2.65}}, "ground_state": {"method": "r²SCAN+rVV10", "program": "dft", "energy_above_hull_meV_per_atom": 3}, "notes_on_the_results": {"notes": ["The direct and indirect gaps are too close to tell which is the smaller.", "The bowing is of the gap from near k = (0.33, 0, 0) to zone-boundary point k = (0.5, 0, 0.5), which is 1.85 eV in In7Te10 and 1.59 in Ga7Te10.", "The structure is the supercell's average, in In7Te10's symmetry, and the atoms lie up to 0.20 Å from its sites. A learned potential took the relaxation's first steps, and DFT finished it."]}, "run_times": {"this_property": ["The learned potential PET-MAD, first guess at the structure, which DFT may not use, 2 runs (34 atoms): 11 to 15 s each on 4 vCPUs (AMD EPYC).", "r²SCAN+rVV10 single point (34 atoms, 3×3×3 k-mesh, spin-polarised): 28 s on 16 vCPUs (AMD EPYC).", "r²SCAN+rVV10 single point (34 atoms, 9 k-points): 32 s on 4 vCPUs (AMD EPYC).", "r²SCAN+rVV10 relaxation, 2 runs (34 atoms): 28 s (32 k-points, 2 steps) and 71 s (3×3×3 k-mesh, 9 steps) on 16 vCPUs.", "r²SCAN+rVV10 single point with band energies, 3 runs (34 atoms, 3×3×3 k-mesh): from 35 s (bands at 25 k-points) to 60 s (bands at 31 k-points) on 16 vCPUs (AMD EPYC), summing to 2.2 min.", "r²SCAN+rVV10+SOC single point with band energies (34 atoms, 9 k-points, bands at 9 k-points): 64 s on 16 vCPUs (AMD EPYC).", "r²SCAN+rVV10 single point, 5 runs (34 atoms): from 16 s (16 k-points) to 35 s (3×3×3 k-mesh, spin-polarised) on 16 vCPUs (AMD EPYC), summing to 2.2 min.", "r²SCAN+rVV10 relaxation, 3 runs: from 22 s (34 atoms, 2×2×2 k-mesh, 7 steps) to 2.1 min (68 atoms, 2×2×2 k-mesh, 6 steps) on 16 vCPUs (AMD EPYC), summing to 3.2 min.", "r²SCAN+rVV10 single point with band energies, 6 runs: from 11 s (34 atoms, 2 k-points, bands at 4 k-points) to 58 s (68 atoms, 1 k-point, bands at 10 k-points) on 16 vCPUs (AMD EPYC), summing to 3.6 min.", "The learned potential PET-MAD, relaxations of the shaken end members, with the choice of their supercell (68 atoms): 51 s on 4 vCPUs (AMD EPYC).", "HSE06 single point with band energies, 2 runs (34 atoms, bands at 4 k-points): 93 s (4 k-points) and 1.9 min (2×2×2 k-mesh) on 32 vCPUs (AMD EPYC).", "HSE06 single point with band energies, 2 runs (34 atoms, 2 k-points, bands at 4 k-points): 5.6 to 8.4 min each on 16 vCPUs (AMD EPYC).", "icet and the learned potential PET-MAD, search for a special quasirandom structure, and its relaxation to start DFT from (68 atoms): 69 s on 4 vCPUs (AMD EPYC).", "r²SCAN+rVV10+SOC single point with band energies, 2 runs (34 atoms, 2 k-points, bands at 4 k-points): 50 to 60 s each on 16 vCPUs (AMD EPYC).", "HSE06 single point with unfolded bands (68 atoms, 1 k-point, bands at 4 k-points): 24 min on 32 vCPUs (AMD EPYC).", "Together these used 23 vCPU-hours.", "Of these, the runs added for a random alloy's supercell (methods run: a learned potential, r²SCAN+rVV10, HSE06, r²SCAN+rVV10+SOC) used 23 vCPU-hours.", "A calculation may also rest on runs that weren't added for it.", "Its runs, timed or not, include those on its pure end members."]}}